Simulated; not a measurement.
{"material": "amorphous SiO₂/largely crystalline HfO₂ with an oxide layer of 75% Zr and 25% Pm", "family": "dipole layers between amorphous silica and largely crystalline hafnia", "design": {"dopant": "Zr", "codopant": "Pm", "share": 25}, "added_cations_1e14_per_cm2": {"Pm": 1.81, "Zr": 5.44}, "method": "Learned potentials made this structure. NEP89 quenched the two films, and PET-MAD relaxed them, and then, with every mass set to 25 u, melted the middle of the stack at 5000 K, held it at 3200 K for 4.5 ps, cooled it to 1400 K in 9 ps and then to 100 K, and relaxed it. r²SCAN in our DFT code at 500 eV (PAW, Γ point, dipole correction) then relaxed it for up to 12 steps, towards 0.12 eV/Å. Atoms tagged 0 stayed where the potentials put them, and those tagged 2 moved as one body. The undoped stacks' and crystalline oxides' values were calculated beforehand in our DFT code, with the same PAW files. A threshold shift is the vacuum step of a blank, which is the same stack with a layer of HfO₂, less this stack's. The learned potential is poor for open 4f shells, so it melted La in place of Pm, and only the DFT relaxation tells the two apart. There Pm is trivalent, with its 4f electrons held in the core, so their levels are left out of the gap.", "check_against_measurements": "This method missed its check: for six elements, differences between mean shifts were 0.32 V off, where 0.25 was allowed and predicting no change gives 0.44. That supports a large change's direction, and not its size. The other quantities are unchecked. No measured shift was compared for Pm. No measured shift was compared for Zr.", "limits": "There is no silicon channel, gate metal or fixed charge, and the layer was put at the interface by hand. The potentials have no explicit long-range electrostatics. PET-MAD's energies favour large dipoles more than r²SCAN's do, so it probably exaggerates differences between layers. The slab's free faces can set its gap. The melt's height is fixed by an assumed volume for each oxide, which the added thickness mostly repeats.", "note": "This is one small glass. Its step scatters from glass to glass by 0.6 to 1.2 V, depending on the layer, so only the mean of many is a prediction. A state's shares are as our DFT code divides it among the atoms, and another division would give other shares.", "caution": "Some of these results are doubtful; see the notes after them.", "zero_of_the_shifts": "The blank only adds HfO₂ to HfO₂, which should shift nothing, yet its vacuum step lies 0.26 ± 0.05 V from that of the stack with no layer, for an unknown cause. So the zero of these shifts is unsure by about that much, and those from the blank were mostly more negative than the measured ones. This layer's mean shift is negative from the blank and positive from the stack with no layer, so the calculation doesn't show which way it moves a threshold.", "threshold_shift_of_all_cells_V": {"mean": -0.224, "standard_error": 0.069, "cells": 126, "mean_from_the_stack_with_no_layer": 0.037}, "r2SCAN": {"vacuum_step_hafnia_less_silica_eV": -1.633, "slab_gap_eV": 4.06, "highest_filled_state_shares": {"O": 0.94, "Si": 0.02, "Hf": 0.02, "Zr": 0.01, "Pm": 0.02}, "lowest_empty_state_shares": {"O": 0.44, "Si": 0.0, "Hf": 0.49, "Zr": 0.06, "Pm": 0.0}, "threshold_shift_V": -0.753, "largest_force_left_eV_per_angstrom": 0.072, "dopants": {"Pm": {"effective_coordination_number": 6.13, "oxygen_bond_angstrom": 2.38, "share_of_its_oxygens_on_Si": 0.46, "share_of_its_oxygens_on_Hf": 0.69}, "Zr": {"effective_coordination_number": 5.29, "oxygen_bond_angstrom": 2.078, "share_of_its_oxygens_on_Si": 0.42, "share_of_its_oxygens_on_Hf": 0.54}}, "Si_O_Si_bridges": 40, "oxygens_on_one_Si": 16, "O_O_bonds": 0}, "structure_from_the_learned_potentials": {"cell_angstrom": [10.5, 10.5, 29.0], "elements": "O Si Si Si O O O Si O O O Si Si O Si O Si Si Si O Si O O Si O O O Si Si O O O O O Si O O Si O O Si O O O O Si O O Si O O O O Si O Si O O O Si Si O O Si O O O O O O O O Hf O O Hf O O O O Hf O O Hf Hf O Hf O O O Hf O Hf O O O O O Hf O Hf O O O Hf O O Hf O O Hf Hf O O Hf O O O O Hf Hf O O O O Hf O Hf O O Hf O O O Hf O O O Hf O Hf O O Hf O O O O O O O Zr Pm O O Zr Zr O Zr O O Pm O Zr O O Zr", "tags": "11100011111001000110111001011001110001011000001100101011000001110010000121212211121221122211111221212111221211112122221122111122221211222222112111111111111111111111111", "positions_angstrom": [[6.005, 3.554, 11.342], [4.739, 2.798, 10.697], [6.434, 7.29, 9.023], [1.159, 3.825, 5.816], [6.919, 7.622, 5.832], [6.469, 1.469, 6.054], [0.047, 4.391, 9.85], [7.672, 6.374, 11.715], [9.475, 10.268, 12.244], [7.67, 1.276, 10.899], [1.372, 9.937, 10.577], [8.874, 3.632, 6.142], [10.361, 4.846, 8.317], [7.61, 1.136, 15.286], [3.841, 4.795, 5.62], [1.033, 4.197, 7.403], [7.846, 0.888, 6.731], [6.785, 0.847, 9.639], [4.56, 9.311, 9.777], [4.77, 3.497, 5.221], [6.177, 4.272, 12.744], [10.021, 1.037, 9.964], [7.673, 2.743, 17.937], [8.081, 8.376, 6.716], [1.217, 0.791, 8.053], [4.954, 3.983, 13.753], [1.856, 8.238, 7.234], [2.146, 8.806, 11.439], [0.522, 10.468, 9.293], [8.982, 2.022, 6.435], [10.392, 9.069, 8.686], [8.208, 7.634, 12.57], [5.08, 7.787, 9.761], [0.145, 7.396, 13.556], [2.26, 1.358, 6.95], [3.602, 4.779, 7.219], [3.718, 9.927, 8.444], [9.209, 1.094, 11.386], [2.317, 4.683, 5.028], [5.441, 1.774, 9.664], [6.067, 0.61, 15.445], [7.567, 8.204, 8.275], [1.594, 2.268, 5.802], [10.159, 4.002, 5.19], [4.715, 6.122, 5.299], [6.066, 3.047, 6.104], [0.74, 4.589, 12.932], [6.034, 9.956, 9.915], [0.318, 7.854, 7.71], [0.245, 6.421, 8.483], [1.639, 7.292, 11.134], [8.157, 9.908, 6.175], [5.422, 1.767, 16.476], [4.162, 3.597, 8.162], [6.346, 5.857, 12.487], [9.036, 7.414, 13.969], [7.372, 3.883, 5.58], [3.384, 2.216, 7.763], [7.768, 0.681, 8.316], [3.17, 9.232, 7.067], [5.41, 7.195, 6.308], [3.967, 3.871, 9.734], [7.337, 6.528, 10.143], [1.552, 7.899, 14.279], [5.585, 6.609, 7.824], [2.811, 0.039, 6.174], [3.745, 2.228, 11.836], [9.612, 7.793, 6.589], [8.996, 4.578, 7.464], [4.389, 8.449, 6.376], [5.712, 3.369, 7.676], [3.667, 9.284, 11.119], [4.194, 0.061, 23.543], [9.565, 7.458, 17.08], [5.667, 0.062, 22.158], [2.717, 10.461, 19.822], [2.902, 8.819, 23.916], [8.187, 7.06, 21.964], [5.176, 0.904, 14.127], [6.95, 5.219, 20.196], [1.571, 2.771, 16.173], [8.19, 3.561, 21.965], [4.684, 5.418, 16.915], [4.195, 3.562, 23.546], [6.779, 5.314, 22.45], [1.585, 8.763, 20.245], [8.052, 3.604, 19.817], [5.662, 7.063, 22.156], [0.096, 1.811, 23.966], [0.095, 8.813, 23.969], [5.905, 1.785, 18.452], [9.61, 4.549, 18.838], [0.6, 3.245, 19.34], [6.951, 1.814, 20.298], [1.693, 4.989, 20.245], [2.941, 0.062, 21.958], [5.342, 8.81, 23.972], [9.667, 9.408, 18.934], [9.446, 3.561, 23.547], [8.735, 3.772, 15.815], [1.528, 5.316, 22.444], [1.99, 1.923, 20.279], [10.389, 2.293, 15.025], [2.254, 1.4, 14.81], [1.532, 1.814, 22.443], [0.411, 7.065, 22.154], [4.488, 7.534, 18.36], [6.782, 1.812, 22.452], [4.51, 0.497, 18.964], [9.716, 10.362, 16.57], [5.869, 6.008, 18.525], [0.67, 8.833, 17.617], [5.666, 3.563, 22.159], [4.071, 8.912, 20.251], [1.531, 8.814, 22.442], [0.416, 0.063, 22.153], [0.093, 5.313, 23.969], [5.34, 5.313, 23.972], [1.146, 8.815, 15.548], [3.446, 3.869, 19.915], [9.444, 7.062, 23.546], [8.193, 0.056, 21.966], [4.254, 5.65, 19.973], [7.307, 0.109, 18.203], [5.172, 3.53, 18.88], [8.495, 0.097, 19.921], [2.939, 3.564, 21.962], [9.449, 0.06, 23.545], [8.153, 5.314, 23.92], [8.156, 1.814, 23.921], [9.36, 5.478, 16.852], [2.899, 5.318, 23.915], [1.91, 7.07, 17.892], [0.257, 2.228, 17.648], [6.78, 8.812, 22.449], [2.935, 7.071, 21.96], [0.414, 3.564, 22.154], [2.903, 1.815, 23.915], [4.192, 7.064, 23.544], [5.343, 1.812, 23.972], [2.967, 7.247, 19.747], [1.945, 10.267, 18.02], [8.153, 8.811, 23.922], [2.731, 5.65, 16.412], [0.8, 4.776, 16.325], [8.636, 8.692, 14.853], [6.123, 9.643, 16.122], [3.101, 3.809, 15.432], [7.431, 3.745, 13.599], [9.554, 2.014, 19.992], [2.563, 6.757, 14.779], [9.473, 3.834, 13.72], [6.299, 4.0, 15.824], [6.962, 9.167, 20.347], [9.598, 2.323, 12.394], [0.417, 5.64, 11.371], [3.765, 2.263, 13.84], [8.942, 5.347, 11.89], [8.088, 8.996, 16.814], [8.875, 5.989, 14.747], [2.399, 3.556, 18.169], [0.019, 0.064, 14.139], [2.027, 8.983, 13.101], [5.611, 9.15, 18.899], [6.932, 7.798, 18.041], [7.386, 5.358, 17.358], [8.995, 1.836, 16.618]]}, "structure_after_r2SCAN": {"cell_angstrom": [10.5, 10.5, 29.0], "elements": "O Si Si Si O O O Si O O O Si Si O Si O Si Si Si O Si O O Si O O O Si Si O O O O O Si O O Si O O Si O O O O Si O O Si O O O O Si O Si O O O Si Si O O Si O O O O O O O O Hf O O Hf O O O O Hf O O Hf Hf O Hf O O O Hf O Hf O O O O O Hf O Hf O O O Hf O O Hf O O Hf Hf O O Hf O O O O Hf Hf O O O O Hf O Hf O O Hf O O O Hf O O O Hf O Hf O O Hf O O O O O O O Zr Pm O O Zr Zr O Zr O O Pm O Zr O O Zr", "tags": "11100011111001000110111001011001110001011000001100101011000001110010000121212211121221122211111221212111221211112122221122111122221211222222112111111111111111111111111", "positions_angstrom": [[6.036, 3.81, 11.256], [4.804, 2.923, 10.71], [6.423, 7.31, 9.014], [1.159, 3.825, 5.816], [6.919, 7.622, 5.832], [6.469, 1.469, 6.054], [0.045, 4.392, 9.846], [7.754, 6.59, 11.669], [9.708, 10.461, 12.332], [7.707, 1.214, 10.955], [1.43, 10.03, 10.503], [8.874, 3.632, 6.142], [10.361, 4.846, 8.317], [7.69, 1.363, 15.196], [3.841, 4.795, 5.62], [1.033, 4.197, 7.403], [7.846, 0.888, 6.731], [6.822, 0.865, 9.667], [4.57, 9.339, 9.772], [4.77, 3.497, 5.221], [6.218, 4.514, 12.662], [10.012, 1.071, 9.936], [7.648, 3.383, 17.704], [8.081, 8.376, 6.716], [1.217, 0.791, 8.053], [5.02, 4.294, 13.711], [1.856, 8.238, 7.234], [2.174, 8.952, 11.43], [0.501, 10.492, 9.269], [8.982, 2.022, 6.435], [10.392, 9.069, 8.686], [8.264, 7.926, 12.412], [5.077, 7.808, 9.763], [0.114, 7.711, 13.654], [2.26, 1.358, 6.95], [3.602, 4.779, 7.219], [3.718, 9.927, 8.444], [9.274, 1.172, 11.395], [2.317, 4.683, 5.028], [5.517, 1.849, 9.743], [6.102, 1.047, 15.368], [7.567, 8.204, 8.275], [1.594, 2.268, 5.802], [10.159, 4.002, 5.19], [4.715, 6.122, 5.299], [6.066, 3.047, 6.104], [0.809, 4.76, 12.85], [6.038, 9.984, 9.873], [0.318, 7.854, 7.71], [0.245, 6.421, 8.483], [1.672, 7.431, 11.156], [8.157, 9.908, 6.175], [5.52, 2.415, 16.178], [4.162, 3.597, 8.162], [6.443, 6.1, 12.479], [8.988, 7.821, 13.882], [7.372, 3.883, 5.58], [3.384, 2.216, 7.763], [7.768, 0.681, 8.316], [3.17, 9.232, 7.067], [5.41, 7.195, 6.308], [3.962, 3.906, 9.717], [7.36, 6.566, 10.109], [1.552, 8.218, 14.264], [5.585, 6.609, 7.824], [2.811, 0.039, 6.174], [3.834, 2.439, 11.902], [9.612, 7.793, 6.589], [8.996, 4.578, 7.464], [4.389, 8.449, 6.376], [5.712, 3.369, 7.676], [3.715, 9.358, 11.133], [4.178, 0.686, 23.3], [9.652, 7.958, 16.918], [5.65, 0.687, 21.915], [2.755, 11.071, 19.545], [2.886, 9.444, 23.672], [8.171, 7.685, 21.721], [5.213, 1.108, 14.037], [6.936, 5.819, 19.995], [1.56, 3.163, 16.049], [8.174, 4.186, 21.722], [4.768, 5.857, 16.715], [4.178, 4.186, 23.303], [6.762, 5.939, 22.206], [1.587, 9.354, 19.923], [8.034, 4.222, 19.569], [5.645, 7.688, 21.913], [0.079, 2.436, 23.723], [0.079, 9.438, 23.725], [5.938, 2.368, 18.227], [9.622, 5.147, 18.668], [0.583, 3.857, 19.169], [6.945, 2.409, 20.063], [1.696, 5.595, 20.036], [2.925, 0.687, 21.714], [5.326, 9.435, 23.728], [9.636, 9.894, 18.78], [9.43, 4.186, 23.303], [8.802, 4.161, 15.661], [1.512, 5.941, 22.201], [2.012, 2.532, 20.045], [10.414, 2.596, 14.909], [2.295, 1.725, 14.782], [1.515, 2.438, 22.2], [0.394, 7.69, 21.91], [4.523, 8.072, 18.096], [6.765, 2.436, 22.208], [4.51, 1.097, 18.64], [9.872, 10.793, 16.415], [5.908, 6.566, 18.298], [0.729, 9.312, 17.584], [5.65, 4.188, 21.916], [4.084, 9.528, 19.937], [1.514, 9.439, 22.198], [0.399, 0.688, 21.909], [0.077, 5.938, 23.725], [5.324, 5.938, 23.729], [1.249, 9.21, 15.5], [3.452, 4.449, 19.702], [9.428, 7.687, 23.302], [8.176, 0.68, 21.722], [4.276, 6.224, 19.748], [7.573, 0.851, 17.911], [5.18, 4.06, 18.725], [8.522, 0.685, 19.714], [2.923, 4.189, 21.718], [9.433, 0.684, 23.302], [8.136, 5.939, 23.676], [8.139, 2.439, 23.677], [9.407, 5.978, 16.635], [2.883, 5.943, 23.672], [1.963, 7.531, 17.747], [0.228, 2.75, 17.53], [6.764, 9.437, 22.206], [2.918, 7.696, 21.716], [0.398, 4.189, 21.91], [2.886, 2.44, 23.671], [4.175, 7.689, 23.301], [5.327, 2.436, 23.728], [3.02, 7.816, 19.52], [1.939, 10.874, 17.777], [8.136, 9.436, 23.679], [2.77, 5.986, 16.323], [0.784, 5.206, 16.148], [8.535, 9.111, 14.728], [6.0, 10.219, 16.307], [3.081, 4.182, 15.304], [7.467, 3.955, 13.503], [9.542, 2.638, 19.826], [2.579, 7.075, 14.693], [9.511, 4.021, 13.56], [6.468, 4.572, 15.642], [6.915, 9.878, 20.047], [9.599, 2.528, 12.263], [0.506, 5.748, 11.257], [3.872, 2.571, 13.89], [9.039, 5.586, 11.861], [8.213, 9.51, 16.676], [8.68, 6.428, 14.674], [2.406, 4.182, 17.953], [0.27, 0.426, 14.185], [2.009, 9.259, 13.056], [5.603, 9.713, 18.516], [7.008, 8.336, 17.882], [7.452, 5.894, 17.206], [8.979, 2.243, 16.531]]}, "notes_on_the_results": {"known_limit": "Where our DFT code holds a lanthanide's 4f shell in the core, it uses pslibrary's PAW files with an added f projector. That projector was set by agreement with VASP, so a repeat in VASP isn't wholly independent. "}, "run_times": ["melt and quench of 2 cells with the learned potential PET-MAD, 64 runs (167 atoms): 2,367 to 5,759 s each on 4 vCPUs (AMD EPYC, Intel Xeon).", "r²SCAN relaxation in our DFT code, 127 runs (167 atoms): 127 to 958 s each on 16 vCPUs (AMD EPYC, Intel Xeon).", "HSE06 single point in our DFT code, 4 runs (167 atoms): 510 to 1,216 s each on 16 vCPUs (AMD EPYC, Intel Xeon)."]}